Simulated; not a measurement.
{"formula": "ZrSi", "space_group": "Pnma", "property": "relaxed structure and ground state", "method": {"name": "PBEsol", "program": "VASP 6.6.1", "in_general": "The crystal is relaxed with density functional theory in VASP, a plane-wave PAW code, using PBEsol, a GGA functional, with spin. DFT starts from a learned potential's guess (PET-MAD or PET-OMat) where that lies near the starting structure, and from the starting structure too where the guess goes far. A few collinear magnetic orders are tried wherever a moment survives, and the relaxation keeps the starting symmetry unless such an order lowers it. All this is at 0 K, for perfectly ordered crystals, without zero-point energy, spin–orbit coupling, a Hubbard U or long-range dispersion forces. VASP gives the energies, forces and stresses, and our own optimiser moves the atoms and the cell, with the stress corrected for the finite cutoff."}, "structure": {"cell": {"a": 6.949, "b": 3.772, "c": 5.28}, "sites": [["Zr", "4c", 0.1759, 0.25, 0.1254], ["Si", "4c", 0.0426, 0.25, 0.6384]], "relaxed_in": "PBEsol", "starting_structure": "a calculated one from the Materials Project", "before_relaxation": {"space_group": "Pnma", "cell": {"a": 7.007, "b": 3.793, "c": 5.317}, "sites": [["Zr", "4c", 0.1752, 0.25, 0.1246], ["Si", "4c", 0.0427, 0.25, 0.6369]]}}, "values": {"volume_Å3_per_atom": 17.3, "density_g_per_cm3": 5.73, "formation_energy_eV_per_atom": -1.027, "band_gap_eV": 0.0, "magnetic_order": "none"}, "notes_on_the_results": {"notes": ["Relaxed ZrSi: space group Pnma, 8 atoms in the primitive cell, 17.30 Å³ per atom, 5.73 g/cm³", "Neighbours: Zr has 7 Si at 2.72 to 2.90 Å and 6 Zr (2 at 3.36 and 4 at 3.40 Å). Si has 2 Si at 2.46 Å (100° apart) and 7 Zr at 2.72 to 2.90 Å.", "Formation energy: −1.027 eV per atom, from hcp Zr (space group P6_3/mmc) and Si (space group Fd-3m).", "Magnetism: no moments. No lower state came from starting with parallel spins.", "Band gap (PBEsol): none, as the valence and conduction bands overlap, by at least 0.64 eV. The density of states at the Fermi level, averaged over about 0.1 eV, is 0.25 per eV per atom."]}, "run_times": {"this_calculation": ["VASP, PBEsol single point, 4 runs (8 atoms): from 19 s (36 k-points, spin-polarised, light settings) to 44 s (360 k-points) on 16 vCPUs (AMD EPYC), summing to 2.1 min.", "The learned potential PET-OMat, finite-difference Hessian to precondition DFT's relaxation, 2 runs (8 atoms): 7 to 10 s each on 4 vCPUs (AMD EPYC).", "VASP, PBEsol relaxation, 2 runs (8 atoms): 96 s (144 k-points, 4 steps) and 2.2 min (360 k-points, 3 steps) on 16 vCPUs (AMD EPYC).", "VASP, PBEsol single point with band energies (8 atoms, 320 k-points, bands at 685 k-points): 5.2 min on 16 vCPUs (Intel Xeon).", "Together these used 3.0 vCPU-hours."]}}